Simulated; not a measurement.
{"film": "amorphous Al₃O₃N", "guest": "Ti", "method": "Plane-wave PAW DFT in our DFT code, at Γ, in fixed periodic cells with one added atom of the guest. Many starts were proposed by a learned potential, and r²SCAN found every structure here, with a cutoff of 330 eV, coarse grids and a held total spin. Energies are single points at those structures, with a free spin and the program's search for lower electronic states, in r²SCAN, r²SCAN+rVV10 and PBEsol at 570 eV, and in HSE06 and DD-PBE0 at 510 eV. (The cutoffs are smooth, and the program's warnings quote their upper ends, 10% higher.) Another method may prefer another site, spin or path than r²SCAN's. DD-PBE0 is PBE0 with 1/ε∞ of exact exchange, here 0.31. A full shell with a wide gap was tested for a magnetic state only in r²SCAN. There is no spin–orbit coupling, and no thermal or zero-point term. A cell's highest filled and lowest empty Kohn–Sham levels are given where they lie at the guest, shifted for its images, which can put them outside the gap.", "cells": "The film is modelled by 6 periodic cells, with no surface, which were chosen from 12 for a low energy and a wide gap. First the learned potential PET-MAD-S 1.6 quenched them from the melt at a median rate of about 60 K/ps, with springs to keep hot anions from pairing. r²SCAN, in an earlier build of our DFT code, then aged each by keeping whichever of over 100 local disturbances lowered it, and r²SCAN+rVV10 relaxed it to zero stress. This record uses 2 of them.", "check_against_measurements": "We found no measured energy of solution or charge level to check these against. Ten ions' bonds in silica, two silicate glasses and As₂Se₃ were a mean of 3.7% from those in X-ray absorption, and mostly too long, which missed our mark of 3%. The measured ions have compensating charges nearby, which these lack, and six are in a glass of another composition.", "known_errors": "Cells scatter by a median 0.14 eV, and in 10 trials another seed's first search moved the stablest energy by a mean of 0.15 eV (each about 6% of a typical one), and at worst by 0.65 eV. In cells four times as large, 9 energies at charge +1 moved by a mean of 0.02 eV (about 1%), 16 at +2 by 0.10 eV (2%), and 10 at higher charges by 0.25 eV (5%), and at worst by 0.53 eV. About a tenth of charged sites have a potential that is centred away from the guest, and can be further off. VASP's r²SCAN, at the same structures, differed from 21 energies of solution by a mean of 0.04 eV (1.5%). A search twice as hard found a site over 0.1 eV lower for 16 of 81 charges, and ended that much higher for 3. Real films have rarer and deeper sites, and other defects, than a few small cells do, and their density may differ.", "film_alone": {"atoms_in_a_cell": {"Al": 48, "N": 16, "O": 48}, "density_g_per_cm3": 3.19, "r²SCAN_permittivity_at_Γ_as_a_median_of_three_cells": {"static": 8.93, "optical": 3.19}, "gap_at_Γ_eV": {"r²SCAN": 3.8, "r²SCAN+rVV10": 3.74, "PBEsol": 3.14, "HSE06": 4.7, "DD-PBE0": 5.99}}, "definitions": "An energy of solution is that of moving one atom from its own crystal (hcp Ti, relaxed in each semilocal method on a dense mesh), or from the vacuum, to the lowest site found in a cell. Any electrons go to or from the middle of that method's gap. A real contact sets another Fermi level, and each eV higher adds the charge × 1 eV, so a negative energy needn't mean that the metal dissolves. A charge is the whole cell's, and needn't be the guest's oxidation state. Its images are corrected by Kumagai and Oba's scheme. Charges from 0 to +4 were tried. A learned potential relaxed over 100 starts in a cell, in its voids and its bonds, and at each charge r²SCAN relaxed the lowest few and some others. The guest replaces no atom, so a slow reaction with the film could end lower. A charge has values only if r²SCAN leaves no loose electron, hole or spin in the film in at least half of the cells, though the film's own bonds may take up or give a pair of electrons. A level under 0 or over the gap lies in a band. Two of the film's atoms count as bonded up to 0.33 Å over their covalent radii's sum, unless both are Si, Ge, B or P and they share two or more N, O or C neighbours. A bond is listed as broken or made only if their distance also changes by over 0.5 Å, and a metal's contacts with metals, Si or Ge aren't listed.", "stablest_charge_at_mid-gap": {"r²SCAN": "+3", "r²SCAN+rVV10": "+3", "PBEsol": "+3", "HSE06": "+3", "DD-PBE0": "+3"}, "its_mean_energy_of_solution_eV": {"from_its_crystal": {"r²SCAN": -0.39, "r²SCAN+rVV10": -0.63, "PBEsol": -0.53}, "from_the_free_atom": {"r²SCAN": -5.03, "r²SCAN+rVV10": -5.5, "PBEsol": -6.35, "HSE06": -5.54, "DD-PBE0": -5.72}}, "references'_moments_μB": {"the_free_atom": {"r²SCAN": 4.0, "r²SCAN+rVV10": 4.0, "PBEsol": 4.0, "HSE06": 2.0, "DD-PBE0": 2.0}}, "by_charge": {"0": {"mean_from_its_crystal_eV": {"r²SCAN": 1.88, "r²SCAN+rVV10": 1.72, "PBEsol": 2.13}, "mean_from_the_free_atom_eV": {"r²SCAN": -2.77, "r²SCAN+rVV10": -3.15, "PBEsol": -3.69, "HSE06": -2.5, "DD-PBE0": -2.47}, "r²SCAN_lowest_sites": {"cell 1": {"film's_bonds_changed": {"broken": {"Al–O": 10, "Al–N": 3}, "made": {"Al–O": 10}}, "neighbours_Å": "O 2.03, N 2.06, N 2.07, O 2.16, N 2.66", "cell's_moment_μB": 2.0, "guest's_Hirshfeld_moment_μB": 1.35, "highest_filled_level": {"over_the_film's_valence_edge_eV": 2.9, "share_on_the_guest": 0.75}}, "cell 2": {"from_its_crystal_eV": 2.13, "film's_bonds_changed": {"broken": {"Al–O": 2}, "made": {"Al–O": 1}}, "neighbours_Å": "O 2.07, O 2.15, N 2.29, N 2.59, O 2.62, Al 2.71, Al 2.74", "guest's_Bader_charge_e": 1.29, "cell's_moment_μB": 2.0, "guest's_Hirshfeld_moment_μB": 1.48, "highest_filled_level": {"over_the_film's_valence_edge_eV": 2.58, "share_on_the_guest": 0.64}}}}, "+1": {"mean_from_its_crystal_eV": {"r²SCAN": 0.72, "r²SCAN+rVV10": 0.54, "PBEsol": 0.91}, "mean_from_the_free_atom_eV": {"r²SCAN": -3.92, "r²SCAN+rVV10": -4.33, "PBEsol": -4.92, "HSE06": -3.88, "DD-PBE0": -3.9}, "r²SCAN_lowest_sites": {"cell 1": {"charge_correction_in_that_eV": 0.24, "film's_bonds_changed": {"broken": {"Al–O": 10, "Al–N": 3}, "made": {"Al–O": 10}}, "neighbours_Å": "O 1.97, N 1.97, O 2.01, N 2.07, N 2.69", "cell's_moment_μB": 1.0, "guest's_Hirshfeld_moment_μB": 0.85, "highest_filled_level": {"over_the_film's_valence_edge_eV": 1.76, "share_on_the_guest": 0.78}, "lowest_empty_level": {"over_the_film's_valence_edge_eV": 2.94, "share_on_the_guest": 0.76}}, "cell 2": {"from_its_crystal_eV": 0.97, "charge_correction_in_that_eV": 0.26, "film's_bonds_changed": "none", "neighbours_Å": "O 2.18, O 2.19, N 2.30, O 2.35, O 2.39, N 2.83", "guest's_Bader_charge_e": 1.19, "cell's_moment_μB": 3.0, "guest's_Hirshfeld_moment_μB": 1.95, "highest_filled_level": {"over_the_film's_valence_edge_eV": 2.99, "share_on_the_guest": 0.55}}}}, "+2": {"mean_from_its_crystal_eV": {"r²SCAN+rVV10": 0.12}, "mean_from_the_free_atom_eV": {"r²SCAN": -4.35, "r²SCAN+rVV10": -4.76, "PBEsol": -5.53, "HSE06": -4.61, "DD-PBE0": -4.73}, "r²SCAN_lowest_sites": {"cell 1": {"charge_correction_in_that_eV": 0.64, "film's_bonds_changed": {"broken": {"Al–O": 7, "Al–N": 3}, "made": {"Al–N": 1, "Al–O": 5}}, "neighbours_Å": "O 1.80, N 1.93, O 2.13, N 2.15, O 2.21, Al 2.50, Al 2.63", "guest's_Bader_charge_e": 1.38, "cell's_moment_μB": 0, "highest_filled_level": {"over_the_film's_valence_edge_eV": 1.48, "share_on_the_guest": 0.4}}, "cell 2": {"from_its_crystal_eV": -0.16, "charge_correction_in_that_eV": 0.88, "film's_bonds_changed": {"broken": {"Al–O": 4}, "made": {"Al–O": 3}}, "neighbours_Å": "O 2.01, O 2.07, O 2.18, N 2.25, O 2.35, O 2.81", "guest's_Bader_charge_e": 1.55, "cell's_moment_μB": 2.0, "guest's_Hirshfeld_moment_μB": 1.54, "highest_filled_level": {"over_the_film's_valence_edge_eV": 2.65, "share_on_the_guest": 0.72}}}}, "+3": {"mean_from_its_crystal_eV": {"r²SCAN": -0.39, "r²SCAN+rVV10": -0.63, "PBEsol": -0.53}, "mean_from_the_free_atom_eV": {"r²SCAN": -5.03, "r²SCAN+rVV10": -5.5, "PBEsol": -6.35, "HSE06": -5.54, "DD-PBE0": -5.72}, "r²SCAN_lowest_sites": {"cell 1": {"charge_correction_in_that_eV": 1.2, "film's_bonds_changed": {"broken": {"Al–O": 5, "Al–N": 2}, "made": {"Al–N": 1, "Al–O": 4}}, "neighbours_Å": "O 1.94, O 2.04, N 2.10, O 2.21, O 2.33, O 2.37, O 2.42, O 2.66", "guest's_Bader_charge_e": 1.96, "cell's_moment_μB": 1.0, "guest's_Hirshfeld_moment_μB": 0.86, "highest_filled_level": {"over_the_film's_valence_edge_eV": 1.36, "share_on_the_guest": 0.78}, "lowest_empty_level": {"over_the_film's_valence_edge_eV": 2.63, "share_on_the_guest": 0.53}}, "cell 2": {"from_its_crystal_eV": -0.69, "charge_correction_in_that_eV": 1.93, "film's_bonds_changed": {"broken": {"Al–O": 4}, "made": {"Al–O": 4}}, "neighbours_Å": "O 1.86, O 1.96, O 2.06, N 2.22, O 2.27", "guest's_Bader_charge_e": 1.95, "cell's_moment_μB": 1.0, "guest's_Hirshfeld_moment_μB": 0.86, "highest_filled_level": {"over_the_film's_valence_edge_eV": 0.71, "share_on_the_guest": 0.8}, "lowest_empty_level": {"over_the_film's_valence_edge_eV": 2.24, "share_on_the_guest": 0.77}}}}}, "doubts": ["Some of these results are doubtful; see the notes after them."], "notes_on_the_results": {"doubts": ["At charge +1 in cell 2, in r²SCAN, r²SCAN+rVV10 and PBEsol, much of the spin lies in the film, away from the guest.", "At charge +2 in cell 1, the film is close to its structure at another charge, which ends 0.59 eV lower in r²SCAN once the guest is taken out, and that gain isn't counted here either.", "At charge +2 in cell 2, the program questions the state or energy in PBEsol (changed_orbitals).", "At charge +3 in cell 1, a site that was lower only by the film's own settling was passed over.", "At charge +4 in cell 1, the film is close to its structure at another charge, which ends 0.59 eV lower in r²SCAN once the guest is taken out, and that gain isn't counted here either."]}, "run_times": ["the guest's starting places, by geometry alone, 2 runs: 5 to 7 s each on 4 vCPUs (AMD EPYC 9755).", "relaxations with a learned potential, and not DFT, 20 runs (113 atoms): 5 to 23 s each on one shared H100.", "relaxations at each charge, in r²SCAN at the searches' cutoff, in our DFT code, 2 runs (113 atoms): 144 to 157 s each on one H100.", "single points in r²SCAN, then r²SCAN+rVV10, then PBEsol, with the search for lower states, in our DFT code, 12 runs (112 to 113 atoms): 37 to 334 s each on 8 vCPUs (AMD EPYC, AMD EPYC 9755).", "single points in HSE06, then DD-PBE0, with the search for lower states, in our DFT code, 2 runs (112 atoms): 12 to 13 s each on one H200.", "relaxations at each charge, in r²SCAN at the searches' cutoff, in our DFT code, 2 runs (113 atoms): 700 to 896 s each on 4 vCPUs (AMD EPYC 9755).", "relaxations of the film with the guest taken out, in r²SCAN at the searches' cutoff, in our DFT code, 4 runs (112 atoms): 233 to 1,046 s each on 4 vCPUs (AMD EPYC 9755).", "single points in r²SCAN, with the search for lower states, in our DFT code, 4 runs (112 atoms): 46 to 235 s each on 8 vCPUs (AMD EPYC 9755).", "single points in HSE06, then DD-PBE0, with the search for lower states, in our DFT code, 10 runs (113 atoms): 20 to 53 s each on one H100.", "the free atom in r²SCAN, in our DFT code (1 atoms): 245 s on 8 vCPUs (AMD EPYC).", "the free atom in r²SCAN+rVV10, in our DFT code (1 atoms): 95 s on 8 vCPUs (AMD EPYC).", "the free atom in PBEsol, in our DFT code (1 atoms): 60 s on 8 vCPUs (AMD EPYC).", "the free atom in HSE06, in our DFT code (1 atoms): 80 s on 8 vCPUs (AMD EPYC).", "the free atom in DD-PBE0, in our DFT code (1 atoms): 197 s on 8 vCPUs (AMD EPYC 9755).", "the guest's own crystal, relaxed in r²SCAN, in our DFT code (2 atoms): 14 s on 8 vCPUs (AMD EPYC).", "the guest's own crystal, relaxed in r²SCAN+rVV10, in our DFT code (2 atoms): 18 s on 8 vCPUs (AMD EPYC).", "the guest's own crystal, relaxed in PBEsol, in our DFT code (2 atoms): 10 s on 8 vCPUs (AMD EPYC)."]}